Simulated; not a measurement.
{"formula": "InSe", "space_group": "R3m", "property": "a dopant's or impurity's charge states, levels and formation energy", "of": {"defect": "interstitial Cu"}, "series": ["Guests between the atoms in InSe (R3m)", "Cu between the atoms in different crystals"], "results": {"r²SCAN+rVV10": {"method": {"name": "r²SCAN+rVV10 supercell at one k-point, searched from several starting structures in PBEsol, with more supplied afterwards, corrected for its size, and set against HSE06's band edges, with the energies of the states that are stable or nearly so from a larger supercell of 128 atoms at four k-points", "program": "VASP 6.6.1 for the supercells and the alignment of the band edges, and our DFT code for the host's permittivities, gap in HSE06 and competing phases, with our own scripts for the search, the relaxations and the size correction", "known_error": "As it's run here, against 10 measured levels of interstitials (all in Si or Ge), this method was 0.08 eV off on average, or 7% of the gap (18% at worst), where guessing mid-gap is 27% off. Any that it didn't find in the gap (2) count as at its edge. That passed our mark. The tests of the method as it's run here weren't blind: the calculation, and our rules for which values count, were refined after results on those cases had been seen, though nothing was fitted to them. Formation energies were checked only for 8 interstitial 3d metals in Si, and were 0.43 eV (16%) from measured ones on average, and mostly too low.", "formation_energies": "They are VASP's, all lowered by 0.01 eV, which is our DFT code's difference from it on single points at a charge of +1, each with its own elements. That is because VASP's PAW files here are lighter."}, "values": {"host_band_gap_in_HSE06_eV": 1.16, "stable_charges": [1, 0], "transition_levels": [{"charges": "+1/0", "rests_on": "a hydrogen-like model with r²SCAN's band mass", "above_valence_band_eV": 1.14, "below_conduction_band_eV": 0.02, "kind": "shallow donor"}], "formation_energy_with_fermi_level_at_valence_band_top_eV": {"+1": 0.41, "0": 1.55, "-1": 2.78}, "formation_energy_with_fermi_level_in_mid_gap_eV": 0.99, "growth_for_these_energies": {"favours_the_defect": "most", "chemical_potentials_from_elements_at_0_K_eV": {"Cu": 0.0}, "in_equilibrium_with": ["elemental Cu"]}}, "bader_charges": {"method": "Bader's partition of r²SCAN+rVV10's density in our DFT code, on VASP's structures and spins, in units of e. They are usually much smaller than formal charges.", "by_the_cell's_charge": {"+1": {"guest": 0.44, "nearest_neighbours": [{"element": "In", "count": 1, "mean_charge": 0.69, "in_the_perfect_crystal": 0.77}, {"element": "Se", "count": 3, "mean_charge": -0.8, "in_the_perfect_crystal": -0.77}]}}}, "second_code": {"method": "Our DFT code repeated the stable states in r²SCAN+rVV10 as single points on VASP's structures and spins, with its own PAW files and its own energies of the elements. It then searched each for a lower electronic state, with the spin free and the atoms held. The structures, the band edges, any change in a larger supercell and any hydrogen-like estimate are taken from the first calculation, so those aren't checked.", "formation_energy_from_the_elements_in_mid_gap": {"VASP_eV": 1.0, "dft_eV": 0.99, "difference_as_percent": -1.1}, "search_by_charge": {"+1": "It found no state more than 0.05 eV lower."}}}, "HSE06": {"method": {"name": "HSE06 supercell at one k-point, with the atoms relaxed from where r²SCAN+rVV10 left them after a search in PBEsol, and from the structures that were supplied afterwards, and corrected for its size, with r²SCAN+rVV10's changes of energy in a larger supercell of 128 atoms at four k-points", "program": "Our DFT code, after the semilocal runs in VASP 6.6.1, with our own scripts for the search, the relaxations and the size correction", "known_error": "As it's run here, against 9 measured levels of interstitials (all in Si or Ge), this method was 0.13 eV off on average, or 12% of the gap (28% at worst), where guessing mid-gap is 26% off. Any that it didn't find in the gap (2) count as at its edge. That missed our pass mark, since it lacked over a fifth of the levels. It gave no value for 1 more. The tests of the method as it's run here weren't blind: the calculation, and our rules for which values count, were refined after results on those cases had been seen, though nothing was fitted to them."}, "values": {"host_band_gap_eV": 1.15, "stable_charges": [1, 0], "transition_levels": [{"charges": "+1/0", "rests_on": "a hydrogen-like model with r²SCAN's band mass", "above_valence_band_eV": 1.13, "below_conduction_band_eV": 0.02, "kind": "shallow donor"}]}}, "DD-RSH-CAM": {"method": {"name": "DD-RSH-CAM supercell at one k-point, with the atoms relaxed from where r²SCAN+rVV10 left them after a search in PBEsol, and from the structures that were supplied afterwards, and corrected for its size, with r²SCAN+rVV10's changes of energy in a larger supercell of 128 atoms at four k-points", "program": "Our DFT code, after the semilocal runs in VASP 6.6.1, with our own scripts for the search, the relaxations and the size correction", "known_error": "As it's run here, against 9 measured levels of interstitials (all in Si or Ge), this method was 0.23 eV off on average, or 20% of the gap (54% at worst), and mostly too high, where guessing mid-gap is 26% off. Any that it didn't find in the gap (2) count as at its edge. That missed our pass mark, since it lacked over a fifth of the levels. It gave no value for 1 more. The tests of the method as it's run here weren't blind: the calculation, and our rules for which values count, were refined after results on those cases had been seen, though nothing was fitted to them."}, "values": {"host_band_gap_eV": 1.45, "stable_charges": [1, 0], "transition_levels": [{"charges": "+1/0", "rests_on": "a hydrogen-like model with r²SCAN's band mass", "above_valence_band_eV": 1.43, "below_conduction_band_eV": 0.02, "kind": "shallow donor"}]}}}, "agreement": "The functionals r²SCAN+rVV10, HSE06 and DD-RSH-CAM agree that this defect can turn positive (a donor level), and that it is stable at a charge of +1 and 0. A level counts here however deep it is, and needn't dope the crystal. The one level that can be compared is (+1/0): r²SCAN+rVV10, HSE06 and DD-RSH-CAM make it shallow by the same hydrogen-like model, and differ by 1% of the gap. These results aren't independent: they share the structures that were supplied, the hybrids otherwise start from r²SCAN+rVV10's structures and spins, or from each other's, and try no other charge, and r²SCAN+rVV10 takes HSE06's band edges.", "formation_energy_from_the_elements_in_mid_gap": {"about": "The guest comes from its element at 0 K, and any atom that it replaces returns to its own, so no compound limits their chemical potentials. The Fermi level is in the middle of HSE06's gap, and each method has its own lowest charge there. The elements have r²SCAN's structures and magnetic orders in each method, but for weak moments and moves worth under 0.05 eV, and any change that r²SCAN found in a larger supercell is added in each. Unless it's noted otherwise, the r²SCAN and rev-vdW-DF2 values are VASP's, shifted by our DFT code's difference from it on single points in r²SCAN. The HSE06 value comes from the same code and supercells as its levels, with no dispersion forces. The rev-vdW-DF2 value comes from single points in VASP on r²SCAN's structures and spins, at each charge within 0.5 eV of the lowest in r²SCAN. HSE06's and rev-vdW-DF2's formation energies haven't been checked against measurements.", "r²SCAN+rVV10": {"program": "VASP, shifted towards our DFT code", "charge": 1, "energy_eV": 0.99}, "HSE06": {"program": "our DFT code", "charge": 1, "energy_eV": 0.68, "by_charge_with_fermi_level_at_valence_band_top_eV": {"+1": 0.11}}, "rev-vdW-DF2": {"program": "VASP, shifted towards our DFT code", "charge": 1, "energy_eV": 0.94}, "agreement": {"on_the_sign": "they agree", "spread_eV": 0.31, "spread_as_percent_of_the_mean_size": 36}}, "explaining_quantities": {"about": "These are for the first supercell, and the charges that came out stable, except those whose energy is only an estimate. Each functional relaxes from the last one's structure, and stops once it's predicted to gain under 8 meV more (16 in r²SCAN, after its first step), so distances may be a few hundredths of an Å off its own minimum, or still the last one's. One k-point can split bonds that should be equal, by as much as 6% for a soft centre in a narrow gap, and so a splitting of that size doesn't show a real distortion. A guest's move off its site may be false too. Orbitals are Kohn–Sham ones at the supercell's one k-point, which misses the band edges, and count from that functional's own valence-band top with no correction for the cell's charge, so they aren't transition levels. The nearest atoms needn't all be bonded.", "host_band_edges_on_r²SCAN+rVV10's_structure_with_the_mean_potentials_aligned": {"r²SCAN+rVV10": {"valence_band_top_eV": 0.0, "conduction_band_bottom_eV": 0.79}, "HSE06": {"valence_band_top_eV": -0.2, "conduction_band_bottom_eV": 0.96}}, "host_static_permittivity_in_r²SCAN_principal_values": [7.6, 10.7, 10.7], "r²SCAN+rVV10": {"moments_and_shares": "within VASP's atomic spheres", "by_charge": {"+1": {"no_atom_moved_in_this_functional": true, "nearest_atoms_Å": {"Se": [2.3, 2.43, 2.44, 2.85], "In": [2.78]}, "largest_move_of_a_host_atom_Å": 0.33, "the_cell's_moment_μB": 0, "highest_filled_orbital": {"eV": -0.14, "percent_on_the_guest": 8}, "lowest_empty_orbital": {"eV": 1.53, "percent_on_the_guest": 3}}}}, "HSE06": {"moments_and_shares": "Hirshfeld's and Voronoi's, in our DFT code", "by_charge": {"+1": {"nearest_atoms_Å": {"Se": [2.32, 2.45, 2.46, 2.87], "In": [2.78]}, "largest_move_of_a_host_atom_Å": 0.33, "the_cell's_moment_μB": 0, "highest_filled_orbital": {"eV": -0.16, "percent_on_the_guest": 2}, "lowest_empty_orbital": {"eV": 1.96, "percent_on_the_guest": 3}}}}, "DD-RSH-CAM": {"moments_and_shares": "Hirshfeld's and Voronoi's, in our DFT code", "by_charge": {"+1": {"nearest_atoms_Å": {"Se": [2.35, 2.49, 2.5, 2.88], "In": [2.82]}, "largest_move_of_a_host_atom_Å": 0.41, "the_cell's_moment_μB": 0, "highest_filled_orbital": {"eV": -0.21, "percent_on_the_guest": 1}, "lowest_empty_orbital": {"eV": 2.26, "percent_on_the_guest": 3}}}}}, "structure": {"host": {"relaxed_in": "r²SCAN+rVV10", "relaxed_by": "our DFT code", "cell": {"a": 4.019, "c": 25.252}, "sites": [["In", "3a", 0, 0, 0], ["In", "3a", 0, 0, 0.1103], ["Se", "3a", 0, 0, 0.2832], ["Se", "3a", 0, 0, 0.4938]], "starting_structure": "a calculated one from the Materials Project"}, "defect_in_r²SCAN+rVV10": {"supercell_vectors_Å": [[-8.038, 2.32, -8.417], [-2.01, -8.122, -8.417], [-10.048, 1.16, 8.417]], "the_16_nearest_atoms_from_the_guest_by_charge_Å": {"+1": [["Se", 0.01, 0.38, 2.27], ["Se", -1.92, -0.76, -1.27], ["Se", 1.96, -0.75, -1.25], ["In", 0.02, 0.42, -2.75], ["Se", 0.02, 2.59, -1.19], ["In", 0.01, -2.08, 3.33], ["Se", 2.0, -3.09, 1.94], ["Se", -2.0, -3.08, 1.95], ["In", -2.14, 1.6, 3.29], ["In", 2.16, 1.61, 3.29], ["Se", 0.02, -4.24, -1.08], ["In", -1.97, -3.16, -2.44], ["In", 1.98, -3.14, -2.45], ["Se", -4.02, 0.37, 1.93], ["Se", 4.04, 0.38, 1.92], ["In", -4.05, 0.44, -2.41]]}}}, "notes": {"on all the methods": ["Charges from +3 to −1 were calculated, in a supercell of 48 atoms whose images lie 11.9 Å apart. There, at one mean-value k-point, away from Γ, VASP relaxed 69 defect structures with PBEsol, and then, with r²SCAN+rVV10, the best at each charge that the defect held. A relaxation stops, often at its first step in the second functional, once it is predicted to gain under 4 meV more in the first or 8 meV in the second (16 after its first step), and that gain is counted. One that runs out of steps may have up to 50 meV left. The size correction (after Kumagai and Oba) uses a static permittivity of 7.6 to 10.7 by axis. Of the structures in PBEsol, 36 began from random places, at charges of +1, 0 and −1, and one of these came to no usable end. Where PBEsol left other forms near the best there, the lowest few were relaxed in r²SCAN+rVV10 too. Last, six in PBEsol began from the best structure of a nearby charge. That stage found no clearly lower state that is counted. Since the first supercell's size can decide between close structures, two more of them, at a charge of +1, were relaxed in r²SCAN+rVV10 in a larger one too. No clearly lower state came of that. After all that, one more structure was supplied, since other runs of ours suggested a lower state or a further stable charge. At −1 there was one that we had reached by relaxations, at this charge or others, from a starting structure with the guest in a host atom's place and that atom beside it. That one was relaxed in r²SCAN+rVV10 in the first supercell and, if it was sound there, in the larger one, which decides. That lowered r²SCAN+rVV10's own state by 0.21 eV at −1. Each form that we had reached so was also tried in PBEsol at any nearby charge where it seemed promising, and only the best were supplied.", "But for what was supplied, only its likeliest places and some random ones were calculated, so a lower one may have been missed.", "A guest that takes a host atom's site, and leaves that atom between the others, can count as this defect too, but the search often misses such forms. The values aren't compared with those of the two as separate defects, which may cost less.", "Only the nearest neighbours are listed, so longer bonds may be left out.", "Every value leaves out spin–orbit coupling, which in r²SCAN+rVV10 narrows the host's gap by 0.02 eV (3%).", "The host was relaxed with its symmetry kept. On a coarser k-mesh that both codes took, VASP's gap with the supercell's PAW files differs from our DFT code's in HSE06 by −0.017 eV (−1.5%), and in DD-RSH-CAM by −0.008 eV (−0.5%).", "DD-RSH-CAM's share of exact exchange comes from the electronic permittivity in r²SCAN, and wasn't made self-consistent. Fitted to the screening in the random-phase approximation on r²SCAN's bands, its inverse range is 1.18 Å⁻¹.", "The search can still miss a lower structure. In 91 settled defects of a random sample, twelve further random starting structures at each charge that they held lowered the least energy at some Fermi level by over 0.1 eV in 11, in r²SCAN's first supercell. The median of those falls was 0.4 eV (17% of the gap), and the largest 1.9 eV. Counting unstable charges too, 27 of 424 states fell by over 0.1 eV. This record's values include no such further random structures.", "To scale any error here, 0.1 eV is 8.7% of this crystal's gap in HSE06. The tests and other runs of ours that the methods' notes cite mostly used earlier builds of the programs."], "on r²SCAN+rVV10": ["Aligned by the mean electrostatic potential, HSE06's valence-band top lies 0.20 eV below r²SCAN+rVV10's, and its conduction-band bottom 0.17 eV above r²SCAN+rVV10's, whose gap is 0.79 eV with the supercell's settings. Unless it is said below, a deep level stays put while those edges move, so its depth changes by that edge's shift.", "With r²SCAN+rVV10, VASP also relaxed the states that are stable or nearly so in a larger supercell, of 128 atoms whose images lie 16.1 Å apart, and corrected them likewise. That changed their energies by +0.01 eV at +1 and +0.08 eV at −1. In that cell they and the perfect crystal were last relaxed with four k-points in place of one, which by itself changed their energies by up to 0.01 eV. The results include those changes, while the structures are the first cell's. Any other charge takes the change of the nearest one that was repeated. Counting from the valence-band top, the first cell alone gave (+1/0) shallow, about 0.019 eV from the conduction-band bottom by a hydrogen-like model.", "The level (+1/0) is shallow: no deeper state of its electron was found by a search that began in PBEsol, and a hydrogen-like model with a calculated band mass of 0.13 free-electron masses binds it by roughly 0.019 eV. No negative state was found to be stable in the gap (though the crossing (+1/−1) lies only 0.03 eV inside the conduction band).", "At a charge of +1, it has 3 Se at 2.30 to 2.44 Å and 1 In at 2.78 Å.", "At a charge of −1 it or the atoms near it can rearrange, but the best such structure that was found misses being stable by 0.08 eV where it comes nearest: it has 3 Se at 2.47 to 2.50 Å and 2 In at 2.50 to 2.85 Å, and one In atom has moved 2.8 Å away from it.", "Where Cu has a partly filled d or f shell, its levels are less sure, since r²SCAN misplaces such a shell.", "The chemical potentials rest on energies at 0 K in r²SCAN+rVV10, by our DFT code, of the elements, the host and any competing phases, each relaxed within its symmetry and searched for lower magnetic states in small cells. Those phases were picked from lists of known and predicted crystals by earlier calculations and learned potentials' estimates, so one may have been missed. Unmeasured cells that seem to be only the host with a little of the guest weren't counted."], "on HSE06": ["Our DFT code then relaxed the perfect cell and four of the defect's structures in HSE06, on the same lattice but without dispersion forces. The perfect cell's atoms moved by up to 0.02 Å, which gained 0.04 eV, and the defect's structures were given the same moves beforehand. The valence-band top and the gap of 1.15 eV are HSE06's by our DFT code for the crystal's own cell, whose atoms were relaxed likewise, but on a k-mesh and with its symmetry kept. That narrowed the gap by 0.01 eV.", "At each structure's end our DFT code searched for a lower electronic state, with the net spin free. The atoms were held in that search, so it can miss a state that is lower only once they have moved. For the states that count it found none more than 0.03 eV lower.", "Last, this hybrid relaxed the defect straight from each supplied structure. At −1 that gave the state that counts, whose gain on relaxing is from there.", "With r²SCAN+rVV10, VASP also relaxed the states that are stable or nearly so in a larger supercell, of 128 atoms whose images lie 16.1 Å apart, and corrected them likewise. That changed their energies by +0.01 eV at +1 and +0.08 eV at −1. In that cell they and the perfect crystal were last relaxed with four k-points in place of one, which by itself changed their energies by up to 0.01 eV. HSE06 wasn't run in that cell, and its energies at those charges are given the same changes. Any other charge takes the change of the nearest one that was repeated.", "As the Fermi level rises through the gap, the defect's charge goes from +1 to 0. (+1/0) is shallow: no deeper state of its electron was found, and a hydrogen-like model with a calculated band mass of 0.13 free-electron masses binds it by roughly 0.019 eV. No negative state was found to be stable in the gap (though the crossing (+1/−1) lies only 0.12 eV inside the conduction band).", "Counting from the valence-band top, the study from r²SCAN+rVV10's energies, in HSE06's gap of 1.16 eV on r²SCAN's structure, has (+1/0) shallow, about 0.019 eV from the conduction-band bottom by a hydrogen-like model.", "At a charge of +1, it has 3 Se at 2.32 to 2.46 Å and 1 In at 2.78 Å.", "At a charge of −1 it can rearrange, but the best such structure that was found misses being stable by 0.26 eV where it comes nearest: it has 3 Se at 2.48 to 2.52 Å and 2 In at 2.51 to 2.85 Å, and one In atom has moved 2.8 Å away from it.", "The defect's own relaxation in HSE06 gained 0.01 eV at +1, 0.01 eV at 0 and 0.02 eV at −1.", "Where Cu has a partly filled d or f shell, its levels are less sure, since its starting structures and spins come mostly from semilocal functionals, and a hybrid too can misplace such a shell.", "A shallow level's depth isn't the hybrid's own, since the model takes the mass and permittivity that the study in r²SCAN used."], "on DD-RSH-CAM": ["Our DFT code then relaxed the perfect cell and four of the defect's structures in DD-RSH-CAM, on the same lattice but without dispersion forces. The perfect cell's atoms moved by up to 0.01 Å, which gained 0.04 eV, and the defect's structures were given the same moves beforehand. The valence-band top and the gap of 1.45 eV are DD-RSH-CAM's by our DFT code for the crystal's own cell, whose atoms were relaxed likewise, but on a k-mesh and with its symmetry kept. That narrowed the gap by 0.03 eV. DD-RSH-CAM's share of exact exchange falls from 100% at short range to 14% at long range, which is the inverse of the crystal's electronic permittivity, and is half way between at 0.4 Å.", "At each structure's end our DFT code searched for a lower electronic state, with the net spin free. The atoms were held in that search, so it can miss a state that is lower only once they have moved. For the states that count it found none more than 0.03 eV lower.", "Last, this hybrid relaxed the defect straight from each supplied structure. At −1 that gave the state that counts, whose gain on relaxing is from there.", "With r²SCAN+rVV10, VASP also relaxed the states that are stable or nearly so in a larger supercell, of 128 atoms whose images lie 16.1 Å apart, and corrected them likewise. That changed their energies by +0.01 eV at +1 and +0.08 eV at −1. In that cell they and the perfect crystal were last relaxed with four k-points in place of one, which by itself changed their energies by up to 0.01 eV. DD-RSH-CAM wasn't run in that cell, and its energies at those charges are given the same changes. Any other charge takes the change of the nearest one that was repeated.", "As the Fermi level rises through the gap, the defect's charge goes from +1 to 0. (+1/0) is shallow: no deeper state of its electron was found, and a hydrogen-like model with a calculated band mass of 0.13 free-electron masses binds it by roughly 0.019 eV. No negative state was found to be stable in the gap (though the crossing (+1/−1) lies only 0.03 eV inside the conduction band).", "Counting from the valence-band top, the study from r²SCAN+rVV10's energies, in HSE06's gap of 1.2 eV, has (+1/0) shallow, about 0.019 eV from the conduction-band bottom by a hydrogen-like model.", "At a charge of +1, it has 3 Se at 2.35 to 2.50 Å and 1 In at 2.82 Å.", "At a charge of −1 it can rearrange, but the best such structure that was found misses being stable by 0.08 eV where it comes nearest: it has 3 Se at 2.54 to 2.58 Å and 2 In at 2.55 to 2.87 Å, and one In atom has moved 2.8 Å away from it.", "The defect's own relaxation in DD-RSH-CAM gained 0.03 eV at +1, 0.03 eV at 0 and 0.06 eV at −1.", "Where Cu has a partly filled d or f shell, its levels are less sure, since its starting structures and spins come mostly from semilocal functionals, and a hybrid too can misplace such a shell.", "A shallow level's depth isn't the hybrid's own, since the model takes the mass and permittivity that the study in r²SCAN used."]}, "run_times": ["HSE06 single point, with a search for lower states, in our DFT code (48 atoms): 263 s on 8 vCPUs (AMD EPYC).", "HSE06 relaxation, with a search for lower states, in our DFT code, 4 runs (48 to 49 atoms): 224 to 1,044 s each on 8 vCPUs (AMD EPYC, Intel Xeon).", "HSE06 band edges of the host in our DFT code, 2 runs (4 atoms): 7 to 10 s each on 16 vCPUs (AMD EPYC, Intel Xeon).", "HSE06 relaxation of the host's own cell in our DFT code (4 atoms): 19 s on 8 vCPUs (Intel Xeon).", "DD-RSH-CAM single point, with a search for lower states, in our DFT code (48 atoms): 1,034 s on 8 vCPUs (Intel Xeon).", "DD-RSH-CAM relaxation, with a search for lower states, in our DFT code, 4 runs (48 to 49 atoms): 335 to 1,760 s each on 8 vCPUs (AMD EPYC, Intel Xeon).", "DD-RSH-CAM band edges of the host in our DFT code, 2 runs (4 atoms): 15 to 27 s each on 16 vCPUs (Intel Xeon).", "DD-RSH-CAM relaxation of the host's own cell in our DFT code (4 atoms): 23 s on 8 vCPUs (Intel Xeon).", "HSE06 relaxation, with a search for lower states, in our DFT code (49 atoms): 18 s on one H100.", "DD-RSH-CAM relaxation, with a search for lower states, in our DFT code (49 atoms): 24 s on one H100.", "HSE06 single point of a reference in our DFT code (1 atoms): 14 s on 8 vCPUs (AMD EPYC).", "r²SCAN+rVV10 single point, with a search for lower states, in our DFT code, 2 runs (48 to 49 atoms): 47 to 53 s each on 8 vCPUs (AMD EPYC).", "r²SCAN+rVV10 single point of a reference in our DFT code (1 atoms): 3 s on 8 vCPUs (AMD EPYC)."]}